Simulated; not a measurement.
{"formula": "HoTmO2(CN2)", "space_group": "P3m1", "property": "relaxed structure and formation energy", "method": {"name": "r²SCAN", "program": "our DFT code", "known_error": "On compounds of trivalent lanthanides with 4f in the core in our tests, it missed measured volumes by 1.5% and five formation enthalpies by 0.1 eV per atom on average. Its competing phases and elements may have used any of our builds. Put on one zero, their energies agreed within 0.13 meV per atom in nine of ten, but about one magnetic run in fifty ended in another state."}, "notes": ["A learned potential took the relaxation's first steps, and DFT finished it. No distortion of lower symmetry was looked for, except any that an order of spins or orbitals brings, so the crystal may be unstable against one.", "The hull is built from a list of measured and predicted phases of these elements, in the same method. Most of those were relaxed by a learned potential and then loosely by DFT, which in a few left the potential's cell as it was.", "A label such as O1 counts that element's sites, in the structure's order.", "Our list of phases has no other structure of this formula, so none was compared.", "Ho and Tm are calculated as trivalent, with their 4f electrons held in the core, so those moments and levels are left out. Their PAW files are pslibrary's, regenerated with an added f projector that was set by agreement with VASP.", "Holding 4f in the core leaves false steps in formation energy from one lanthanide to the next. In our tests against measurement, and relative to La₂O₃, the sesquioxides in plain r²SCAN are bound too weakly by 0.4 eV for each Pr, 0.25 for Nd and 0.1 for Sm, and too strongly by up to 0.1 for Tb to Er and 0.2 for Tm. Gd's and Lu's, with 4f in the valence, are 0.15 and 0.2 too weak on that scale. The steps are smaller in alloys. The energy above the hull mostly cancels these steps. A frozen 4f shell overstates the lanthanides' contraction. In our r²SCAN tests against measured cells, insulators' volumes were typically 2% too large with Pr or Nd and 1 to 2% too small with Dy to Tm, against 0.5% too large with Y, La or Lu. Tm's empty 4f level may really lie below the conduction band, and narrow the gap.", "The gap in r²SCAN is usually too narrow, unless a real 4f level lies inside it."], "structure": {"cell": {"a": 3.654, "c": 8.107}, "sites": [["Ho", "1a", 0, 0, 0], ["Tm", "1b", "1/3", "2/3", 0.3524], ["C", "1c", "2/3", "1/3", 0.6751], ["O", "1a", 0, 0, 0.281], ["O", "1b", "1/3", "2/3", 0.0761], ["N", "1c", "2/3", "1/3", 0.5239], ["N", "1c", "2/3", "1/3", 0.8265]], "relaxed_in": "r²SCAN", "before_relaxation": {"source": "a calculated one from the Open Quantum Materials Database", "space_group": "P3m1", "cell": {"a": 3.657, "c": 8.096}, "sites": [["Ho", "1a", 0, 0, 0], ["Tm", "1b", "1/3", "2/3", 0.3527], ["C", "1c", "2/3", "1/3", 0.6758], ["O", "1a", 0, 0, 0.2818], ["O", "1b", "1/3", "2/3", 0.0761], ["N", "1c", "2/3", "1/3", 0.5233], ["N", "1c", "2/3", "1/3", 0.8283]]}}, "values": {"formation_energy_eV_per_atom": -2.463, "energy_above_hull_meV_per_atom": 1, "band_gap_eV": 4.41, "gap_is_direct": true, "least_direct_gap_eV": 4.41, "density_g_per_cm3": 7.19, "volume_Å3_per_atom": 13.39, "magnetic_order_without_4f_moments": "none", "dimensions_of_bonding": 3, "is_polar": true, "nearest_neighbours_Å": {"C–N": 1.23, "Tm–O": 2.19, "Ho–O": 2.2}, "neighbours": {"Ho": "4 O (3 at 2.20 and 1 at 2.28 Å) and 3 N at 2.54 Å", "Tm": "4 O (3 at 2.19 and 1 at 2.24 Å) and 3 N at 2.53 Å", "C": "2 N at 1.23 Å (180° apart)", "O1": "3 Tm at 2.19 Å and 1 Ho at 2.28 Å", "O2": "3 Ho at 2.20 Å and 1 Tm at 2.24 Å", "N1": "1 C at 1.23 Å and 3 Tm at 2.53 Å", "N2": "1 C at 1.23 Å and 3 Ho at 2.54 Å"}, "shortest_distances_of_other_pairs_Å": {"Ho–Tm": 3.55, "Ho–Ho": 3.65, "Tm–Tm": 3.65}, "lowest_mixture_of_other_formulas": [{"formula": "Ho2O2(CN2)", "space_group": "P-3m1", "share_of_atoms": 0.5, "formation_energy_eV_per_atom": -2.448, "structure_is_from": "the Materials Project"}, {"formula": "Tm2O2(CN2)", "space_group": "P-3m1", "share_of_atoms": 0.5, "formation_energy_eV_per_atom": -2.479, "structure_is_from": "the Materials Project"}], "energy_above_that_mixture_meV_per_atom": 1}, "notes_on_the_results": {"notes": ["Through its 4 O and 3 N, Ho shares edges with 6 Ho and 3 Tm. Through its 4 O and 3 N, Tm shares edges with 3 Ho and 6 Tm. That count leaves out C.", "The formation energy is relative to hcp Ho (taken without spin, though weak 5d moments would lower that metal by about 20 meV per atom in r²SCAN with 4f frozen), hcp Tm (taken without spin, though weak 5d moments would lower that metal by about 25 meV per atom in r²SCAN with 4f frozen), graphite, O₂ molecules and N₂ molecules.", "No moments survive from a start with parallel spins.", "The band gap is direct, at Γ. The valence bands are as high at a point near k = (0.05, 0, 0.11), to within 0.01 eV. Here k is in the reciprocal axes of the conventional cell."]}, "run_times": {"relaxation_and_ground_state": ["The learned potential PET-OMat, first guess at the structure, which DFT may not use (7 atoms): 9 s on 4 vCPUs (AMD EPYC).", "Our DFT code, r²SCAN single point, 2 runs (7 atoms): 7 s (144 k-points, spin-polarised) and 14 s (500 k-points) on 4 vCPUs (Intel Xeon).", "Our DFT code, r²SCAN relaxation (7 atoms, 144 k-points, 6 steps): 10 s on 4 vCPUs (Intel Xeon).", "Our DFT code, r²SCAN single point with band energies, 5 runs (7 atoms, 144 k-points): from 6 s (bands at 99 k-points) to 9 s (bands at 21 k-points) on 4 vCPUs, summing to 36 s.", "Together these used 5.1 vCPU-minutes."]}}